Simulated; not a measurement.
{"formula": "MnNi5Sb", "space_group": "P4/mmm", "property": "Bader charges", "method": {"name": "r²SCAN, with Bader's analysis of the density", "program": "our DFT code", "known_error": "In our tests on over 100 crystals, our DFT code's and VASP's mean charges of an element differed by 0.01 e in the median, and by about 0.3 e at most, in perchlorates, where our DFT code's match a calculation with all the electrons."}, "notes": ["A Bader charge is not an oxidation state: in a salt it's usually smaller, and in an alloy it also counts how the atoms share the space.", "Our own script averages the atoms' charges, and gives any maximum of the density on a bond between two like atoms of a non-metal or metalloid to those atoms.", "Electrons between the atoms, as in an electride, count as an atom's unless the density has a maximum there.", "The values leave out spin–orbit coupling.", "The remaining notes are on the crystal's structure and ground state.", "r²SCAN can give a metal moments that are too large, or that the real one lacks, and can choose the wrong order."], "structure": {"cell": {"a": 3.565, "c": 7.191}, "sites": [["Mn", "1a", 0, 0, 0], ["Ni", "1c", 0.5, 0.5, 0], ["Ni", "4i", 0, 0.5, 0.2443], ["Sb", "1d", 0.5, 0.5, 0.5]], "relaxed_in": "r²SCAN", "starting_structure": "a calculated one from the Alexandria database"}, "values": {"mean_charges_e": {"Mn": 0.7, "Ni": -0.18, "Sb": 0.22}, "mean_basin_volumes_Å3": {"Mn": 10.1, "Ni": 12.2, "Sb": 20.3}}, "ground_state": {"method": "r²SCAN", "program": "our DFT code", "energy_above_hull_meV_per_atom": 98, "magnetic_order": "ferromagnetic"}, "run_times": {"this_property": ["Our DFT code, r²SCAN single point with Bader charges (7 atoms, 968 k-points, spin-polarised): 89 s on 4 vCPUs (AMD EPYC)."]}}